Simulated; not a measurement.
{"material": "amorphous Si₇₁P₁₈Ge₁₁ oxide", "nominal_atomic_percent": {"Ge": 3.56, "O": 67.64, "P": 5.83, "Si": 22.98}, "how_its_cells_were_made": "The learned potential PET-MAD-S 1.6 cooled 6 melts of about 101 atoms (starting temperature 4100 to 4500 K) at 89 to 99 K/ps, with its pressure corrected to DFT's, to 45% of their starting temperature, and then to 300 K in a few ps. VASP, in r²SCAN+rVV10 without spin, then relaxed each glass's atoms and volume at 0 K. Springs kept the hot anions from pairing. So fast a quench leaves more disorder than a real glass has, and the composition may really crystallise or unmix.", "cell": "Number 5 of 6. One cell's values scatter about the glass's.", "atoms_in_the_cell": {"Ge": 4, "O": 69, "P": 6, "Si": 23}, "structure": {"method": "A learned potential's quench, last relaxed in r²SCAN+rVV10 by our DFT code.", "cubic_cell_side_angstrom": 11.654, "positions_angstrom": {"Ge": [[0.51, 3.52, 6.49], [0.64, 4.71, 9.19], [8.13, 8.35, 3.98], [0.63, 10.15, 5.68]], "O": [[5.65, 4.52, 5.65], [8.57, 7.33, 9.57], [8.49, 9.79, 3.07], [0.37, 1.68, 2.9], [6.94, 8.18, 11.22], [8.03, 0.79, 3.14], [6.42, 4.87, 3.2], [6.74, 8.44, 5.01], [6.02, 2.01, 1.06], [1.77, 3.92, 2.54], [3.55, 10.67, 4.48], [4.8, 9.34, 6.51], [7.85, 7.1, 2.84], [1.42, 4.42, 7.64], [7.23, 1.34, 10.45], [0.11, 7.06, 5.79], [3.32, 8.09, 4.71], [4.59, 7.1, 0.14], [1.18, 3.11, 4.97], [7.21, 8.5, 7.57], [9.73, 7.46, 7.3], [1.06, 11.1, 1.68], [9.26, 7.8, 0.27], [11.63, 1.43, 0.28], [0.51, 9.92, 3.97], [0.86, 3.47, 10.4], [3.36, 2.15, 1.6], [6.17, 2.35, 4.2], [5.67, 3.34, 10.57], [2.05, 6.46, 0.36], [2.27, 8.87, 2.33], [9.57, 7.86, 4.84], [3.66, 6.71, 2.53], [9.82, 11.4, 4.67], [6.08, 5.94, 10.04], [7.66, 0.77, 5.76], [4.14, 3.75, 3.59], [6.81, 5.85, 0.84], [5.97, 11.31, 4.12], [11.64, 7.4, 11.11], [0.29, 11.58, 8.74], [9.92, 0.41, 7.26], [2.23, 8.47, 10.42], [10.83, 6.26, 1.72], [10.22, 11.6, 2.02], [4.47, 11.54, 1.99], [3.82, 4.65, 1.06], [8.03, 4.23, 9.76], [10.06, 2.56, 10.06], [10.73, 3.87, 0.61], [10.67, 4.42, 6.18], [0.07, 2.15, 7.53], [4.84, 9.14, 2.85], [11.35, 8.81, 1.71], [8.76, 9.77, 10.37], [10.54, 4.89, 9.0], [2.11, 9.67, 6.44], [7.65, 5.92, 7.4], [5.39, 6.8, 6.73], [9.01, 3.21, 7.59], [5.82, 4.33, 8.12], [8.27, 4.29, 5.37], [8.75, 4.7, 2.1], [1.48, 6.19, 9.6], [10.98, 4.09, 3.25], [9.78, 2.26, 5.43], [4.68, 1.06, 11.11], [0.48, 0.19, 6.15], [10.88, 9.37, 6.38]], "P": [[8.42, 8.41, 10.73], [11.48, 0.6, 7.54], [1.51, 7.25, 10.75], [10.57, 7.85, 6.05], [6.06, 1.9, 11.09], [9.34, 3.62, 6.1]], "Si": [[3.54, 6.24, 0.99], [8.26, 7.32, 7.97], [9.27, 0.75, 5.81], [3.46, 9.45, 5.6], [6.12, 6.78, 11.4], [0.89, 9.67, 2.42], [7.47, 5.64, 2.29], [9.41, 3.71, 9.12], [4.55, 1.2, 1.1], [10.33, 4.74, 1.91], [3.52, 8.2, 3.11], [3.31, 3.64, 2.22], [11.23, 2.79, 11.17], [5.65, 3.88, 4.19], [0.64, 3.18, 3.43], [6.02, 8.28, 6.47], [6.92, 0.95, 4.31], [6.43, 4.43, 9.61], [4.72, 10.69, 3.34], [11.64, 0.66, 1.69], [6.15, 5.37, 6.92], [9.16, 11.27, 3.18], [10.78, 7.6, 0.83]]}}, "density": {"method": "The volume that VASP's r²SCAN+rVV10 gave after the learned potential's quench.", "known_error": "It was 4% from the measured density (root mean square) in 45 oxide glasses and dense films.", "g_per_cm3": 2.34}, "thermal_conductivity": {"method": "Calculated by the harmonic theory of Allen and Feldman, in r²SCAN+rVV10 without spin, by our plane-wave PAW DFT code. That relaxed the cell's atoms again at its volume, to 0.003 eV/Å, and found its force constants by perturbation theory, at 500 eV and Γ. They were interpolated to 4×4×4 wavevectors, with the long-ranged forces of the Born charges. A mode's diffusivity sums its couplings to the others by the heat flux, and we gave that sum's delta function a Gaussian's standard deviation of 1.4 meV, which is four spacings of the lower half of the modes. The modes have Bose–Einstein statistics, and the structure is frozen at every temperature. Anharmonicity, the long free paths of sound waves, any electrons' heat and a film's interfaces are left out.", "known_error": "It usually reads low, and it failed its check on films. For about 55 bulk oxide glasses at room temperature, it gave a median 0.8 of the measured value, and 0.65 to 1.1 for eight in ten. About a quarter of those were measured as diffusivities, which we multiplied by our own heat capacities. For 19 oxide and nitride films the median was 0.8 too, but that range was 0.5 to 1.6, and it predicted the changes between one laboratory's films no better than assuming none. In–Zn and In–Ga–Zn oxides read 0.45 to 0.75, and no oxide of Hf or Zr could be checked. Other temperatures are nearly unchecked, and the cold values can be much lower still, as Si₃N₄'s was at 100 K.", "at_300_k_w_per_m_k": 0.634, "along_x_y_and_z_at_300_k_w_per_m_k": [0.612, 0.684, 0.605], "by_temperature_w_per_m_k": {"100 K": 0.334, "150 K": 0.45, "200 K": 0.53, "250 K": 0.589, "300 K": 0.634, "400 K": 0.696, "500 K": 0.737, "600 K": 0.763}}, "dielectric_response": {"method": "Perturbation theory in r²SCAN+rVV10 by our DFT code, on a shifted 2×2×2 mesh, with the ions' part from the harmonic modes at Γ. One soft mode can dominate that part in a cell.", "known_error": "These weren't themselves checked against measurements. In 356 oxide cells both constants were a median 2% above those of a method in VASP, whose static constant erred by about 25% against measured oxides. That one was 1.6 to 1.8 times too high for five of nine films with much La or Zr, and only 0.4 to 0.6 of the four highest measured constants, those of Nb₂O₅, SrTa₂O₆, LaLuO₃ and a bismuth borate.", "electronic_dielectric_constant": 2.14, "static_dielectric_constant": 3.89, "mean_born_charges_e": {"Ge": 3.19, "O": -1.53, "P": 3.18, "Si": 3.2}}, "run_times": ["r²SCAN+rVV10 relaxation, perturbation theory with a field and Allen–Feldman sums in our DFT code (102 atoms): 542 s on 16 vCPUs (AMD EPYC)."]}